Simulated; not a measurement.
{"formula": "Al2WO6", "space_group": "P4_2/mnm", "property": "relaxed structure and formation energy", "method": {"name": "r²SCAN", "program": "dft", "known_error": "On oxides and halides in our tests, it missed measured formation enthalpies by 0.07 eV per atom and volumes by 1% on average. Its competing phases and elements may have used any of our builds. Put on one zero, their energies agreed within 0.13 meV per atom in nine of ten, but about one magnetic run in fifty ended in another state."}, "notes": ["A learned potential took the relaxation's first steps, and DFT finished it. No distortion of lower symmetry was looked for, except any that an order of spins or orbitals brings, so the crystal may be unstable against one.", "The values with spin–orbit coupling rest on a further run, with no atom moved. All the others leave it out.", "The hull is built from a list of measured and predicted phases of these elements, in the same method. Most of those were relaxed by a learned potential and then loosely by DFT, which in a few left the potential's cell as it was.", "In our tests the cohesive energies of 22 transition metals missed by 0.4 eV per atom on average, and a compound carries its elements' errors in proportion.", "A label such as O1 counts that element's sites, in the structure's order.", "The formation energy is relative to fcc Al, bcc W and O₂ molecules.", "Our list of phases has no other structure of this formula, so none was compared.", "The gap in r²SCAN is typically 20 to 30% too narrow, by our tests."], "structure": {"cell": {"a": 4.486, "c": 8.604}, "sites": [["Al", "4e", 0, 0, 0.3359], ["W", "2a", 0, 0, 0], ["O", "4f", 0.3048, 0.3048, 0], ["O", "8j", 0.3017, 0.3017, 0.3338]], "relaxed_in": "r²SCAN", "before_relaxation": {"source": "a calculated one from the Alexandria database", "space_group": "P4_2/mnm", "cell": {"a": 4.54, "c": 8.743}, "sites": [["Al", "4e", 0, 0, 0.3359], ["W", "2a", 0, 0, 0], ["O", "4f", 0.3066, 0.3066, 0], ["O", "8j", 0.3017, 0.3017, 0.3324]]}}, "values": {"formation_energy_eV_per_atom": -2.853, "energy_above_hull_meV_per_atom": 13, "cohesive_energy_eV_per_atom": 6.43, "band_gap_eV": 2.01, "gap_is_direct": true, "least_direct_gap_eV": 2.01, "density_g_per_cm3": 6.4, "volume_Å3_per_atom": 9.62, "magnetic_order": "none", "formation_energy_with_spin_orbit_eV_per_atom": -2.847, "band_gap_with_spin_orbit_eV": 2.0, "least_direct_gap_with_spin_orbit_eV": 2.0, "dimensions_of_bonding": 3, "is_polar": false, "nearest_neighbours_Å": {"Al–O": 1.88, "W–O": 1.9}, "neighbours": {"Al": "6 O (2 at 1.88, 2 at 1.91 and 2 at 1.93 Å) [AlO₆ octahedron, angles 82 to 98°]", "W": "6 O (4 at 1.90 and 2 at 1.93 Å) [WO₆ octahedron, angles 83 to 97°]", "O1": "2 Al at 1.88 Å and 1 W at 1.93 Å", "O2": "1 W at 1.90 Å and 2 Al at 1.91 and 1.93 Å"}, "shortest_distances_of_other_pairs_Å": {"Al–Al": 2.82, "Al–W": 2.89}, "lowest_mixture_of_other_formulas": [{"formula": "Al2O3", "space_group": "R-3c", "share_of_atoms": 0.556, "formation_energy_eV_per_atom": -3.308, "structure_is_from": "the Materials Project"}, {"formula": "WO3", "space_group": "Pbcn", "share_of_atoms": 0.444, "formation_energy_eV_per_atom": -2.313, "structure_is_from": "the Materials Project"}], "energy_above_that_mixture_meV_per_atom": 13}, "notes_on_the_results": {"notes": ["Through its 6 O, Al shares edges with 1 Al and 1 W, and corners with 4 Al (Al–O–Al 131°) and 4 W. Through its 6 O, W shares edges with 2 Al, and corners with 8 Al.", "The relaxed crystal is itself among the listed phases, one from Alexandria.", "No moments survive from a start with parallel spins.", "The band gap is direct, at Γ."]}, "run_times": {"relaxation_and_ground_state": ["The learned potential PET-MAD, first guess at the structure, which DFT may not use (18 atoms): 10 s on 4 vCPUs (Intel Xeon).", "r²SCAN single point, 3 runs (18 atoms): from 15 s (36 k-points) to 28 s (216 k-points) on 4 vCPUs (Intel Xeon), summing to 67 s.", "r²SCAN relaxation (18 atoms, 75 k-points, 6 steps): 25 s on 4 vCPUs (Intel Xeon).", "r²SCAN single point with band energies, 2 runs (18 atoms, 75 k-points): 15 s (bands at 3 k-points) and 31 s (bands at 58 k-points) on 4 vCPUs (Intel Xeon).", "r²SCAN+SOC single point with band energies (18 atoms, 36 k-points, bands at 11 k-points): 5 s on 16 vCPUs (AMD EPYC).", "Together these used 11 vCPU-minutes."]}}